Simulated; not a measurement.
{"formula": "Y3FeGa3Ge2", "space_group": "P-62m", "property": "altermagnetism and spin splitting", "method": {"name": "r²SCAN", "program": "dft", "known_error": "Its classing of a given order agreed with a second analysis for all 137 antiferromagnets in our tests, so it is as sure as the calculated order and structure."}, "notes": ["The remaining notes are on the crystal's structure and ground state.", "r²SCAN puts the magnetic metals Cr, Fe and Co too low in energy beside many of their compounds, so one that has been made can seem unstable, most of all where that element is among its competing phases.", "r²SCAN can give a metal moments that are too large, or that the real one lacks, and can choose the wrong order."], "structure": {"cell": {"a": 6.99, "c": 4.133}, "sites": [["Y", "3f", 0.4054, 0, 0], ["Fe", "1a", 0, 0, 0], ["Ga", "3g", 0.7743, 0, 0.5], ["Ge", "2d", "1/3", "2/3", 0.5]], "relaxed_in": "r²SCAN", "starting_structure": "a calculated one from the Alexandria database"}, "values": {"is_altermagnet": false, "largest_spin_moment_within_a_sphere_μB": 2.14}, "ground_state": {"method": "r²SCAN", "program": "dft", "energy_above_hull_meV_per_atom": 60, "magnetic_order": "antiferromagnetic"}, "notes_on_the_results": {"notes": ["In the calculated order, spins are opposed in all of the Fe–Fe pairs at 4.13 Å. The real crystal's pattern can be another.", "It isn't an altermagnet, since a translation takes one spin's atoms to the other's, which makes the two spins' bands the same at every k-point. None of the orders that were searched is one.", "The remaining notes are on the crystal's structure and ground state.", "Against the structure on which the magnetic orders were first compared, the lowest one's relaxation shifts atoms by up to 0.04 Å."]}}